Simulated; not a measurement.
{"formula": "CsLuW2O8", "space_group": "P2/c", "property": "dielectric response", "method": {"name": "r²SCAN perturbation theory, at 0 K", "program": "dft", "known_error": "In our tests against measurements, in r²SCAN, electronic permittivities under 5, in transition metals' compounds, were typically 10% off (4 crystals), and static ones under 20 were 4% off (85, mostly measured at room temperature)."}, "notes": ["The indices and the reflectance, at normal incidence, hold well below the gap and above the vibrations, and the polarisability is by Clausius and Mossotti's relation. A single permittivity is a mean over directions, and the single index and the reflectance follow from the mean electronic permittivity. The principal indices are listed lowest first, and the birefringence is their spread.", "Tensors have x along a and y in the plane of a and b, and a Born tensor is that of the atom at its site's listed position, with a row for each direction of the field. An element's sites are numbered in the structure's order.", "The listed frequencies are harmonic, at Γ and transverse, with each degenerate set given once. Stability away from Γ wasn't calculated.", "The values leave out spin–orbit coupling.", "The remaining notes are on the crystal's structure and ground state.", "In a wide-gap oxide of Ti, V, Nb, Ta, Mo or W, the gap in r²SCAN is typically 0 to 15% below the measured edge of absorption, by our tests."], "structure": {"cell": {"a": 9.58, "b": 5.103, "c": 7.36, "beta": 95.17}, "sites": [["Cs", "2e", 0, 0.0868, 0.25], ["Lu", "2f", 0.5, 0.0211, 0.25], ["W", "4g", 0.3121, 0.482, 0.4987], ["O", "4g", 0.145, 0.3913, 0.9573], ["O", "4g", 0.2959, 0.183, 0.6224], ["O", "4g", 0.3346, 0.3442, 0.2662], ["O", "4g", 0.4496, 0.2535, 0.9754]], "relaxed_in": "r²SCAN", "starting_structure": "a measured one from the Crystallography Open Database"}, "values": {"static_permittivity": 15.5, "electronic_permittivity": 3.7, "ionic_permittivity": 11.8, "refractive_index": 1.92, "principal_refractive_indices": [1.841, 1.906, 2.02], "birefringence": 0.178, "reflectance_below_the_gap": 0.1, "electronic_polarisability_Å3_per_formula_unit": 20.3, "static_permittivity_tensor": [[9.13, 0, -3.43], [0, 10.5, 0], [-3.43, 0, 27.0]], "electronic_permittivity_tensor": [[3.42, 0, -0.14], [0, 3.63, 0], [-0.14, 0, 4.05]], "born_charges_e": [{"site": "Cs", "mean": 1.52, "tensor": [[1.88, 0, -0.02], [0, 1.49, 0], [-0.05, 0, 1.19]]}, {"site": "Lu", "mean": 3.9, "tensor": [[2.61, 0, -0.07], [0, 5.09, 0], [0.22, 0, 3.98]]}, {"site": "W", "mean": 5.31, "tensor": [[4.45, -0.19, -0.59], [0.39, 4.5, 0.12], [-0.71, 0.9, 6.98]]}, {"site": "O1", "mean": -1.55, "tensor": [[-2.53, -0.83, -0.32], [-0.79, -1.03, 0.04], [-0.2, 0.12, -1.08]]}, {"site": "O2", "mean": -1.77, "tensor": [[-0.97, -0.05, 0.05], [0.1, -2.47, 0.94], [-0.12, 0.96, -1.86]]}, {"site": "O3", "mean": -2.45, "tensor": [[-1.17, 0.34, 0.58], [0.47, -1.62, -0.4], [0.79, -0.37, -4.56]]}, {"site": "O4", "mean": -2.26, "tensor": [[-2.02, 0.82, 0.32], [1.06, -2.67, -0.03], [0.16, -0.23, -2.08]]}], "infrared_active_frequencies_cm-1": [51, 59, 64, 101, 108, 129, 130, 141, 161, 179, 182, 199, 215, 224, 264, 269, 308, 346, 360, 390, 405, 407, 442, 483, 525, 605, 637, 686, 799, 818, 843, 943, 948], "permittivity_that_each_adds": [0.31, 0.42, 1.2, 2.48, 0.02, 0.15, 0.03, 0.23, 3.3, 0.14, 0.24, 0.66, 0.04, 0.0, 0.02, 0.53, 0.03, 0.2, 0.06, 0.44, 0.01, 0.14, 0.02, 0.05, 0.05, 0.31, 0.37, 0.17, 0.02, 0.06, 0.08, 0.06, 0.01], "other_optical_frequencies_cm-1": [47, 50, 67, 69, 81, 93, 97, 122, 123, 142, 155, 165, 174, 194, 231, 232, 264, 310, 332, 339, 343, 347, 381, 405, 419, 424, 478, 485, 635, 667, 720, 769, 838, 845, 961, 981], "highest_polar_longitudinal_frequency_cm-1": 978}, "ground_state": {"method": "r²SCAN", "program": "dft", "energy_above_hull_meV_per_atom": 0, "magnetic_order": "none"}, "notes_on_the_results": {"notes": ["Of the 11.8 that the ions add to the mean permittivity, 3.30 comes from the vibration at 161 cm⁻¹ (kinetic energy 76% O and 20% Lu), 2.48 from that at 101 cm⁻¹ (44% W, 33% Lu and 23% O) and 1.20 from that at 64 cm⁻¹ (82% Cs). The lowest vibration that adds 0.1 or more is at 51 cm⁻¹ (83% Cs), and adds 0.31. The polar vibrations' mean frequency, weighted by what each adds and taken over inverse squares, is 111 cm⁻¹.", "The lowest optical vibration's kinetic energy is 98% Cs, and the highest one's 93% O.", "The structure's symmetry forbids piezoelectricity."]}, "run_times": {"this_property": ["r²SCAN DFPT Γ-point phonons, permittivity and Born charges with their ground state (24 atoms, 32 k-points, further k-points of its own for the field's response): 63 s on 16 vCPUs (AMD EPYC)."]}}